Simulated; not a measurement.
{"formula": "Li4RhH4", "space_group": "I4/m", "property": "electric field gradients and quadrupole couplings", "method": {"name": "r²SCAN", "program": "dft", "known_error": "In our tests on 74 crystals, 83 quadrupole couplings of various elements lay typically 10% from the measured ones, and within 25% four times in five, though small ones can be far off."}, "notes": ["The gradients are for atoms at rest. Vzz is the tensor's principal value of largest size. A coupling is the size of eQVzz/h, for the isotope's tabulated quadrupole moment Q (Stone, IAEA, INDC(NDS)-0833, 2021).", "Our tests had no ²H."], "caution": "Some of these results are doubtful; see the notes after them.", "structure": {"cell": {"a": 6.25, "c": 4.074}, "sites": [["Li", "8h", 0.2202, 0.3853, 0], ["Rh", "2a", 0, 0, 0], ["H", "8h", 0.0651, 0.7358, 0]], "relaxed_in": "r²SCAN", "starting_structure": "a measured one from the Crystallography Open Database"}, "values": {"sites": {"Li": {"Vzz_1e21_V_per_m2": -0.19, "asymmetry": 0.96, "Vzz_axis": "at right angles to c", "isotope": "7Li", "quadrupole_coupling_size_MHz": 0.179, "highest_NQR_line_MHz": 0.102}, "Rh": {"Vzz_1e21_V_per_m2": 1.42, "asymmetry": 0.0}, "H": {"Vzz_1e21_V_per_m2": 0.71, "asymmetry": 0.23, "isotope": "2H", "quadrupole_coupling_size_MHz": 0.049, "highest_NQR_line_MHz": 0.04}}}, "ground_state": {"method": "r²SCAN", "program": "dft", "energy_above_hull_meV_per_atom": 0, "magnetic_order": "none"}, "notes_on_the_results": {"notes": ["At Rh and H, a coarser mesh of k-points may change the gradient by up to a quarter, or by 0.04 × 10²¹ V/m² where it is small.", "Where the asymmetry is near 1, Vzz's sign and axis say little."]}, "run_times": {"this_property": ["r²SCAN single point with electric field gradients, 2 runs (9 atoms): 5 s (2,592 k-points) and 7 s (5,324 k-points) on 16 vCPUs (AMD EPYC)."]}}